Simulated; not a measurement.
{"guest": "Ti", "face": "CoSi₂(110)", "about": "Ti in place of Co, from the face inwards. That bears on whether it gathers at the face of a growing film of CoSi2, or is buried in it. The face was cut from the crystal with a = 5.35 Å, with Co and Si outermost.", "method": "Plane-wave PAW DFT in VASP 6.6.1, with its usual datasets at 450 eV. rev-vdW-DF2 made the structures, from the proposals of the learned potential PET-MAD. RPBE, BEEF-vdW and r²SCAN+rVV10 are single points on those, with all lengths scaled to each one's own lattice. The face is an ideal one, in a small cell with no other defect, and energies are electronic unless they say otherwise. The slab is Co24Si48, 9.5 Å thick with its lowest 24 atoms held, in a cell of 0.81 nm² by 23 Å. Its k-mesh is 2×2 shifted for structures and 4×4 shifted for energies, which are extrapolated from a Gaussian smearing of 0.2 eV, and have a dipole correction. The slab's runs have no spin, and each state was tested for a magnet from one start in rev-vdW-DF2. Against rev-vdW-DF2's, lengths are +0.7% in RPBE, +0.2% in BEEF-vdW, -0.7% in r²SCAN+rVV10. The guest is counted from solid Ti, and the atom that it replaces from ferromagnetic solid Co, which needn't be in equilibrium with this compound.", "search": "One Co atom was replaced in each of 3 of its planes. At each site, PET-MAD relaxed 32 starts up to 1.5 Å off the site, and DFT the lowest one or two that stayed within 2.4 Å of it and left the other atoms on theirs. Any structure in which whole planes of the film had slid was set aside, even if lower, since these values are for the unfaulted film. The guest may be lower between the atoms, on top of the face, or where a neighbour has filled the site, none of which is sought here, and nor is any barrier.", "known_errors": ["Our check against measurements, mostly quoted ones, had only lone atoms in pure metals, with no halogen and only two on a lattice site. It added the interstitials' zero-point energies. For the deepest H's energy against the enthalpy of solution in the bulk, in 14 cases (H), rev-vdW-DF2 was off by a mean 0.11 eV (24% of their mean size), and by 21% in the changes between them, which met our mark. The first figure is 42% in RPBE, 52% in BEEF-vdW and 23% in r²SCAN+rVV10. For the face's state against the deepest, beside the enthalpy of segregation, in 15 cases (C, S, Si and H), rev-vdW-DF2 was off by a mean 0.29 eV (23% of their mean size), and by 56% in the changes between them, which missed our mark. The first figure is 25% in RPBE, 25% in BEEF-vdW and 30% in r²SCAN+rVV10. Those on a lattice site were off by 0.70 eV (50%) and 0.75 eV (79%), against measurements that we had marked beforehand as weak.", "In random samples, the differences between a case's states and tops moved by a mean 0.01 eV (1% of their mean size) and at most 0.10 eV, in 174 cases, with two more k-points each way in rev-vdW-DF2. Lone atoms' formation energies then moved by a mean 0.01 eV (1% of their mean size) and at most 0.14 eV, in 171 cases. The Bader charges' grid wasn't tested.", "Our DFT code, a second code with its own datasets, differed on the energies between states and tops by a mean 0.02 eV (1% of their mean size) and at most 0.14 eV, in 122 cases, and in r²SCAN+rVV10 by a mean 0.02 eV (1% of their mean size) and at most 0.15 eV, in 122 cases. It didn't repeat the formation energies.", "On lattice sites, a larger slab moved those differences in rev-vdW-DF2 by a mean 0.11 eV (13% of their mean size) and at most 0.53 eV, in 18 cases, and the formation energies by a mean 0.09 eV (5% of their mean size) and at most 0.59 eV, in 20 cases.", "Between the atoms, a larger slab moved those differences in rev-vdW-DF2 by a mean 0.08 eV (4% of their mean size) and at most 0.37 eV, in 9 cases, and the formation energies by a mean 0.05 eV (4% of their mean size) and at most 0.20 eV, in 9 cases.", "With three times the starts, on the same potential, 1 of 119 states and 1 of 15 tops were new or over 0.05 eV lower."], "sites": [{"site_under_the_outermost_atoms_Å": 0.0, "the_guest_lies": "in the site", "formation_energy_eV": {"rev-vdW-DF2": 0.29, "RPBE": 0.32, "BEEF-vdW": 0.23, "r²SCAN+rVV10": 0.05, "range": "0.27 eV, 121% of their mean size", "signs": "agree"}, "energy_over_that_at_3.8_Å_eV": {"rev-vdW-DF2": -1.62, "RPBE": -1.51, "BEEF-vdW": -1.53, "r²SCAN+rVV10": -1.87, "range": "0.36 eV, 22% of their mean size", "signs": "agree"}, "in_rev-vdW-DF2": {"move_off_the_site_Å": 0.7, "height_over_the_clean_face's_outermost_atoms_Å": 0.7, "nearest_neighbours_Å": {"Si": [2.56, 2.56, 2.56, 2.56, 2.73, 2.73]}, "bader_charge_e": 1.06, "largest_move_of_a_film_atom_Å": 0.22, "it_and_its_neighbours_Å": "Ti 0.00 0.00 0.70; Si 2.47 0.12 0.02; Si 0.71 -2.37 0.02; Si -2.47 -0.11 0.02; Si -0.71 2.36 0.02; Si -0.75 -1.06 -1.70; Si 0.75 1.06 -1.70"}}, {"site_under_the_outermost_atoms_Å": 1.9, "the_guest_lies": "beside or over the vacancy, rather than in it", "formation_energy_eV": {"rev-vdW-DF2": 1.28, "RPBE": 1.31, "BEEF-vdW": 1.24, "r²SCAN+rVV10": 1.12, "range": "0.19 eV, 15% of their mean size", "signs": "agree"}, "energy_over_that_at_3.8_Å_eV": {"rev-vdW-DF2": -0.63, "RPBE": -0.52, "BEEF-vdW": -0.52, "r²SCAN+rVV10": -0.8, "range": "0.28 eV, 45% of their mean size", "signs": "agree"}, "in_rev-vdW-DF2": {"move_off_the_site_Å": 1.05, "height_over_the_clean_face's_outermost_atoms_Å": -0.88, "nearest_neighbours_Å": {"Si": [2.6, 2.6, 2.6, 2.6, 2.61, 2.61, 3.03, 3.03]}, "bader_charge_e": 1.14, "largest_move_of_a_film_atom_Å": 1.11, "it_and_its_neighbours_Å": "Ti 0.00 0.00 -0.88; Si 0.89 -2.22 -1.90; Si 2.39 -0.09 -1.90; Si -2.39 0.10 -1.89; Si -0.89 2.23 -1.89; Si -1.10 -1.55 0.90; Si 1.10 1.56 0.90; Si -0.73 -1.04 -3.63; Si 0.73 1.04 -3.63"}}, {"site_under_the_outermost_atoms_Å": 3.8, "the_guest_lies": "beside or over the vacancy, rather than in it", "formation_energy_eV": {"rev-vdW-DF2": 1.91, "RPBE": 1.83, "BEEF-vdW": 1.76, "r²SCAN+rVV10": 1.93, "range": "0.17 eV, 9% of their mean size", "signs": "agree"}, "in_rev-vdW-DF2": {"move_off_the_site_Å": 0.9, "height_over_the_clean_face's_outermost_atoms_Å": -3.62, "nearest_neighbours_Å": {"Si": [2.39, 2.39, 2.42, 2.45, 2.77, 2.77, 2.78, 2.78]}, "bader_charge_e": 1.0, "largest_move_of_a_film_atom_Å": 0.66, "it_and_its_neighbours_Å": "Ti 0.00 0.00 -3.62; Si -1.60 1.77 -3.76; Si 2.20 -0.91 -3.76; Si 0.32 0.45 -5.97; Si 0.27 0.39 -1.21; Si -1.16 -1.65 -1.71; Si -1.16 -1.64 -5.52; Si 0.37 -2.75 -3.77; Si -2.72 -0.57 -3.77"}}], "doubts": ["Some of these results are doubtful; see the notes after them."], "notes_on_the_results": {"doubts": ["The state at 1.9 Å isn't the lowest that was found. A structure with the guest over 2.4 Å from the site lies 0.93 eV lower, in rev-vdW-DF2 on the structures' mesh, and such structures weren't sought for themselves.", "The state at 3.8 Å isn't the lowest that was found. A structure with the guest over 2.4 Å from the site lies 0.71 eV lower, in rev-vdW-DF2 on the structures' mesh, and such structures weren't sought for themselves."]}, "run_times": ["rev-vdW-DF2 single points on a crystal at several volumes in VASP, 3 runs (2 to 3 atoms): 390 to 539 s each on 16 vCPUs (AMD EPYC).", "RPBE single points on a crystal at several volumes in VASP, 3 runs (2 to 3 atoms): 37 to 76 s each on 16 vCPUs (AMD EPYC).", "BEEF-vdW single points on a crystal at several volumes in VASP, 3 runs (2 to 3 atoms): 399 to 542 s each on 16 vCPUs (AMD EPYC).", "r²SCAN+rVV10 single points on a crystal at several volumes in VASP, 3 runs (2 to 3 atoms): 148 to 214 s each on 16 vCPUs (AMD EPYC).", "a search with the learned potential PET-MAD, 4 runs (72 atoms): 59 to 120 s each on 16 vCPUs (AMD EPYC, Intel Xeon).", "rev-vdW-DF2 relaxation of a slab in VASP, with the learned potential PET-MAD choosing the steps, 10 runs (72 atoms): 403 to 866 s each on 16 vCPUs (AMD EPYC).", "rev-vdW-DF2 single point on a slab in VASP, with Bader's charges by critic2, 4 runs (72 atoms): 482 to 780 s each on 16 vCPUs (AMD EPYC).", "RPBE, BEEF-vdW and r²SCAN+rVV10 single points on a slab in VASP, 4 runs (72 atoms): 2,186 to 7,146 s each on 16 vCPUs (AMD EPYC, Intel Xeon).", "rev-vdW-DF2 test for spin in VASP, 4 runs (72 atoms): 603 to 1,576 s each on 16 vCPUs (AMD EPYC)."]}